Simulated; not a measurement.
{"formula": "FeWCl5", "space_group": "C2/c", "property": "effective masses", "method": {"name": "r²SCAN+U+rVV10 without spin–orbit coupling or phonons, as the bare bands' conductivity masses, averaged over each edge's carriers at 300 K", "program": "The DFT code and BoltzTraP2 26.3.1"}, "notes": ["The layers lie in the ab plane.", "A carrier's mass is the harmonic mean over directions.", "The distance to the next band is the least at one k-point, among the states within 0.1 eV of the edge.", "A density-of-states mass is that of one band with both spins which would hold as many carriers.", "Spin–orbit coupling on its heavy atoms can change the masses markedly.", "The moments are held in their order, which a real crystal may have lost at 300 K. Another order, even of nearly the same energy, can halve or double a heavy mass.", "Values are capped at 50 mₑ. A heavier mass is only rough, and the interpolation's noise can make it far too light.", "These masses can depend strongly on the U, and with the same U two codes differed by a quarter in one of our tests. Real carriers in such a crystal may hop as small polarons, which are left out.", "Coordinates of k are in the reciprocal axes of the conventional cell.", "The remaining notes are on the crystal's structure and ground state.", "The magnetic orders were compared without spin–orbit coupling, which is strong on W, and can change which is lowest.", "r²SCAN+U+rVV10 can choose the wrong magnetic order, or give one to a crystal that really has none."], "caution": "Some of these results are doubtful; see the notes after them.", "structure": {"cell": {"a": 6.289, "b": 17.773, "c": 11.828, "beta": 99.97}, "sites": [["Fe", "4e", 0, 0.0437, 0.25], ["Fe", "4e", 0, 0.6577, 0.25], ["W", "4e", 0, 0.2532, 0.25], ["W", "4e", 0, 0.448, 0.25], ["Cl", "8f", 0.1182, 0.3506, 0.1265], ["Cl", "8f", 0.1392, 0.0459, 0.6305], ["Cl", "8f", 0.1229, 0.4502, 0.6324], ["Cl", "8f", 0.1225, 0.1514, 0.1319], ["Cl", "8f", 0.1388, 0.2527, 0.6312]], "relaxed_in": "r²SCAN+U+rVV10 (U = 2.5 eV on Fe and 3 eV on W)", "starting_structure": "a measured one from the Crystallography Open Database"}, "values": {"electron_mass_mₑ": "over 50", "electron_masses_by_direction_mₑ": {"along a": 23, "normal to the ab plane": "over 50", "along b": "over 50"}, "electron_mass_within_layers_mₑ": 44, "electron_density_of_states_mass_mₑ": 18, "effective_density_of_conduction_states_at_300_K_per_cm3": 1.9e+21, "conduction_bottom_at": "zone-boundary point k = (0, 1, 0)", "distance_to_the_next_conduction_band_of_its_spin_eV": 0.0, "distance_to_the_conduction_bottom_of_the_other_spin_eV": 0.01, "hole_mass_mₑ": 4.0, "hole_masses_by_direction_mₑ": {"normal to the bc plane": 1.9, "along c": 4.6, "along b": "over 50"}, "hole_mass_within_layers_mₑ": 3.8, "hole_density_of_states_mass_mₑ": 3.7, "effective_density_of_valence_states_at_300_K_per_cm3": 1.8e+20, "valence_top_at": "zone-boundary point k = (0.5, 0.5, −0.5)", "distance_to_the_next_valence_band_of_its_spin_eV": 0.0, "distance_to_the_valence_top_of_the_other_spin_eV": 0.09}, "ground_state": {"method": "r²SCAN+U+rVV10", "program": "dft", "energy_above_hull_meV_per_atom": 13, "magnetic_order": "ferrimagnetic"}, "notes_on_the_results": {"notes": ["Electrons, whose edge lies at the zone-boundary point k = (0, 1, 0): 22.8 mₑ along a, 260 normal to the ab plane and 580 along b, with a harmonic mean of 61. Within the layers the mass runs from 22.8 mₑ along a to 580 along b, with a harmonic mean of 43.9, or 31.3 with the heavier counted as 50. Their density-of-states mass, that of one band with both spins which would hold as many carriers as all their valleys do, is 18.0 mₑ. Two bands of one spin meet at the edge, to within 5 meV. The other spin's edge lies about 0.01 eV higher.", "Holes, whose edge lies at the zone-boundary point k = (0.5, 0.5, −0.5): 1.87 mₑ normal to the bc plane, 4.60 along c and 380 along b, with a harmonic mean of 3.98. Within the layers the mass runs from 1.90 mₑ along a to 380 along b, with a harmonic mean of 3.79, or 3.67 with the heavier counted as 50. Their density-of-states mass, that of one band with both spins which would hold as many carriers as all their valleys do, is 3.75 mₑ. At the edge's own wavevector, the next band of its spin lies 0.17 eV lower. Among the states within 0.1 eV of the edge, that vertical distance falls to zero. The other spin's edge lies about 0.09 eV lower.", "HSE06 puts the conduction bottom at zone-boundary point k = (0.5, 0.5, 0), so the electrons' masses may differ from these.", "HSE06 puts the valence top at Γ, so the holes' masses may differ from these.", "The remaining notes are on the crystal's structure and ground state.", "Its cell's b ends 6% longer than in the measured structure from which it began, which is beyond the usual error.", "Its opposed Fe and W moments are equal, as in an antiferromagnet, and it counts as ferrimagnetic only because no symmetry relates their sites.", "A U works against bonds between atoms of Mo or W, and favours moments in their place. In this crystal, atoms of Mo or W have moments, and their polyhedra share edges or faces. Not all such neighbours really bond. But if these do, their moments, their couplings and the gap may be false, and a form with shorter bonds may be more stable.", "The gap in r²SCAN+U+rVV10 may be too narrow, but a U on Mo or W can also open a gap in a crystal that is really a metal."], "on_the_method": {"known_error": "We have no test on magnets or on bands as narrow as its electrons' and holes', whose masses depend strongly on the functional and the U, and whose real carriers often hop as small polarons."}}, "run_times": {"this_property": ["r²SCAN+U+rVV10 single point with band energies, 6 runs (28 atoms, 72 k-points, spin-polarised): from 30 s (bands at 1 k-point) to 2.5 min (bands at 320 k-points) on 16 vCPUs (AMD EPYC), summing to 10 min.", "BoltzTraP2, band interpolation and Boltzmann transport (28 atoms, 20 bands, 450 irreducible k-points): 7 s on 4 vCPUs (AMD EPYC).", "Together these used 2.7 vCPU-hours."]}}